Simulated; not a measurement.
{"formula": "LaCo", "space_group": "R-3m", "property": "magnetocrystalline anisotropy and orbital moments", "method": {"name": "r²SCAN with spin–orbit coupling, in the projected form, by second variation, summed by tetrahedra", "program": "dft", "known_error": "On 20 ferromagnetic metals in our tests, given their measured structures and orders, it had the measured easy direction for 16 and the anisotropy constant within a factor of two for 10, but another order can reverse its sign. r²SCAN has no unique form for spins that can tilt. On 60 random magnets with small cells, in the DFT code but with smearing, older PAW data and coarser k-meshes, the spin–orbit part in its multicollinear form, which we trust less, differed from the projected form's by a median of 21%, and had the other sign for 6. In the projected form, second variation came within 10% of self-consistent runs for 56 of the 58 of those that had both."}, "notes": ["The anisotropy field is 2K/M, the magnetic hardness is √(K/μ₀M²), and the bound on the energy product is for a coercivity as large as that field.", "The anisotropy is for 0 K, and includes the dipolar energy. We haven't tested the orbital moments against measurements.", "The remaining notes are on the crystal's structure and ground state.", "r²SCAN puts the magnetic metals Cr, Fe and Co too low in energy beside many of their compounds, so one that has been made can seem unstable, most of all where that element is among its competing phases.", "r²SCAN+rVV10 can give a metal moments that are too large, or that the real one lacks, and can choose the wrong order."], "caution": "The crystal's structure or ground state is in some doubt; see the notes after the results.", "structure": {"cell": {"a": 4.009, "c": 21.716}, "sites": [["La", "6c", 0, 0, 0.092], ["Co", "6c", 0, 0, 0.3332]], "relaxed_in": "r²SCAN+rVV10", "starting_structure": "a calculated one from the Open Quantum Materials Database"}, "values": {"anisotropy_constant_MJ_per_m3": 0.32, "anisotropy_energy_meV_per_magnetic_atom": 0.1, "easy_axis": "c", "direction_is_clear_of_the_k_point_error": true, "anisotropy_field_T": 1.8, "magnetic_hardness_parameter": 1.4, "bound_on_the_energy_product_kJ_per_m3": 42, "spin_magnetisation_T": 0.46, "orbital_moments_μB": {"spins along c": {"La": -0.004, "Co": 0.064}, "spins along a": {"La": -0.001, "Co": 0.063}}}, "ground_state": {"method": "r²SCAN+rVV10", "program": "dft", "energy_above_hull_meV_per_atom": 54, "magnetic_order": "ferromagnetic"}, "notes_on_the_results": {"notes": ["Spin–orbit coupling is added to the collinear state by second variation. In r²SCAN the spin moments within atomic spheres are La 0.07, Co 1.72 μB.", "The easy axis is c. Spins at right angles to it, along a, cost 0.102 meV per magnetic atom more, so K = 0.324 MJ/m³, to within about 0.025 from the k-points and how they are summed.", "In meV per magnetic atom, the energy along a less that along c is made of +0.142 from spin–orbit coupling in second variation with smearing, −0.016 from removing the smearing and −0.024 from the dipolar fields between the atoms (without a sample's shape). Half the change in each element's spin–orbit energy is La −0.018, Co +0.162. That splits what two elements cause together equally between them, and would add up to the first part if second order were exact.", "Orbital moments are means over a site's atoms, projected on orthogonalised (Löwdin) atomic orbitals, in second variation, and positive where parallel to the atom's spin.", "The dipolar part is summed over the spin density of the run without spin–orbit coupling. It leaves out each atom's field on itself, taking an atom to be all the points that lie nearest to it. With touching spheres as the atoms, it would be −0.027 meV per magnetic atom, in place of −0.024.", "In its projected form, r²SCAN sees the spin density only along the direction that is being tested, so a tilt of the spins away from that direction has no exchange field.", "The finest k-mesh has 3,200 points. The directions' energies are summed on it by tetrahedra, which have no smearing but converge more slowly with the k-mesh. The density, the spin and orbital moments and the elements' shares have a Gaussian smearing of 0.1 eV. The PAW data and the cutoff, of 561 eV, are the defaults of the DFT code.", "The remaining notes are on the crystal's structure and ground state.", "The crystal's strongest bonds, judged by their lengths, formed layers before its relaxation, and now form a three-dimensional network.", "The crystal lies 54 meV per atom above another structure of this formula, one from our own calculations in space group P6_3/mmc."]}, "run_times": {"this_property": ["r²SCAN single point (4 atoms, 400 k-points, spin-polarised): 20 s on 4 vCPUs (Intel Xeon).", "NumPy and SciPy, dipolar sum over the spin density: 2 s on 4 vCPUs (Intel Xeon).", "r²SCAN single point with force-theorem magnetic anisotropy, continued from the converged state (4 atoms, 400 k-points, 3,200-point k-mesh for the non-self-consistent bands, spin-polarised): 2.3 min on 4 vCPUs (Intel Xeon).", "Together these used 11 vCPU-minutes."]}}